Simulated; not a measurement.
{"formula": "MnGeF6", "space_group": "Fm-3m", "property": "phonon spectrum", "method": {"name": "harmonic phonons by finite displacements in r²SCAN+U", "program": "Our DFT code for the forces and phonopy 4.13 for the interpolation, with our own scripts for the force constants and sums", "known_error": "In our tests of r²SCAN, 11 of 136 crystals with a measured structure had an imaginary mode, and in 7 crystals whose lowest mode was at 20i to 73i cm⁻¹, VASP's lay within 9 cm⁻¹ of it."}, "notes": ["The force constants are from frozen waves at 4 distinct wavevectors, on a superlattice that is at least 11 Å across.", "Its magnetic state has less symmetry than its space group, as has any distortion that comes with it, which can split modes, and where it makes two kinds of one named point, the softer is listed.", "The LO–TO splitting is from Born charges and ε∞ found by perturbation theory in our DFT code with PBEsol+U, on the crystal as relaxed in PBEsol+U, with a U of 3.9 eV on Mn, so the longitudinal modes and the highest frequency are less sure than the rest.", "The optical frequencies at Γ are without the shift of the longitudinal modes.", "The zone's boundary is listed only where a wave doubles the cell.", "The dispersion's lines are in the reciprocal axes of the conventional cell, and run from Γ up to the wave that doubles the primitive cell. A point with * is interpolated, which is least sure for the lowest branches, and can make a real mode imaginary. At ζ = 0 the longitudinal modes have their shift for that direction. The moments make some equivalent directions unlike. Each line is only one of those, and its indices don't say which.", "A negative frequency is an imaginary one.", "The remaining notes are on the crystal's structure and ground state.", "In our tests on five chlorides and bromides, the gap in r²SCAN with a U was up to 1.5 eV too narrow. We have tested no fluoride, whose gap may be several eV too narrow.", "r²SCAN+U can choose the wrong magnetic order, or give one to a crystal that really has none."], "caution": "Some of these results are doubtful; see the notes after them.", "structure": {"cell": {"a": 7.803}, "sites": [["Mn", "4a", 0, 0, 0], ["Ge", "4b", 0.5, 0.5, 0.5], ["F", "24e", 0.2696, 0, 0]], "relaxed_in": "r²SCAN+U (U = 1.7 eV on Mn)", "starting_structure": "a calculated one, made by putting other elements into a structure from the Materials Project or the Crystallography Open Database and relaxing it with the learned potential PET-OMat"}, "values": {"has_imaginary_modes": true, "most_imaginary_frequency_cm-1": -56, "most_imaginary_at": "Γ", "highest_frequency_cm-1": 694, "optical_frequencies_at_gamma_cm-1": [-56, -56, -56, 186, 186, 186, 197, 197, 197, 301, 301, 301, 342, 342, 342, 475, 475, 605, 605, 605, 670], "highest_longitudinal_frequency_at_gamma_cm-1": 690, "frequencies_at_zone_boundary_cm-1": {"X": [-56, 55, 55, 91, 91, 91, 190, 193, 193, 198, 198, 202, 280, 280, 304, 353, 353, 378, 475, 592, 606, 606, 609, 656], "L": [37, 52, 53, 100, 100, 150, 175, 199, 199, 203, 203, 230, 290, 290, 304, 320, 320, 353, 503, 503, 587, 587, 668, 694]}, "dispersion_cm-1": {"(ζ, 0, 0)": {"ζ = 0": [-56, -56, -56, 0, 0, 0, 186, 186, 186, 197, 197, 265, 301, 301, 301, 342, 342, 350, 475, 475, 605, 605, 670, 690], "ζ = 1/4*": [-56, -41, -40, 23, 23, 76, 187, 187, 187, 198, 198, 255, 297, 297, 301, 345, 345, 346, 475, 487, 605, 605, 669, 685], "ζ = 1/2*": [-55, 40, 40, 47, 48, 128, 188, 190, 190, 198, 199, 222, 290, 290, 302, 349, 350, 350, 474, 517, 605, 605, 662, 671], "ζ = 3/4*": [-55, 52, 52, 79, 80, 120, 190, 192, 192, 198, 198, 200, 283, 283, 303, 352, 352, 367, 475, 557, 605, 605, 638, 660], "ζ = 1": [-56, 55, 55, 91, 91, 91, 190, 193, 193, 198, 198, 202, 280, 280, 304, 353, 353, 378, 475, 592, 606, 606, 609, 656]}, "(ζ, ζ, 0)": {"ζ = 0": [-56, -56, -56, 0, 0, 0, 186, 186, 186, 197, 197, 265, 301, 301, 301, 342, 342, 350, 475, 475, 605, 605, 670, 690], "ζ = 1/4*": [-43, -36, -25, 33, 67, 87, 184, 188, 192, 198, 199, 253, 297, 298, 299, 330, 348, 348, 481, 488, 597, 605, 669, 689], "ζ = 1/2*": [41, 45, 53, 63, 102, 137, 183, 191, 198, 201, 203, 225, 290, 291, 294, 318, 347, 360, 502, 503, 587, 605, 664, 679], "ζ = 3/4*": [-24, 76, 78, 84, 89, 104, 191, 191, 196, 197, 201, 209, 283, 283, 296, 338, 351, 372, 488, 543, 597, 608, 649, 659], "ζ = 1": [-56, 55, 55, 91, 91, 91, 190, 193, 193, 198, 198, 202, 280, 280, 304, 353, 353, 378, 475, 592, 606, 606, 609, 656]}, "(ζ, ζ, ζ)": {"ζ = 0": [-56, -56, -56, 0, 0, 0, 186, 186, 186, 197, 197, 265, 301, 301, 301, 342, 342, 350, 475, 475, 605, 605, 670, 690], "ζ = 1/8*": [-50, -48, -48, 37, 37, 51, 185, 188, 188, 198, 198, 262, 299, 299, 301, 339, 339, 351, 479, 479, 602, 602, 670, 691], "ζ = 1/4*": [-31, -18, -17, 70, 70, 98, 181, 191, 191, 201, 201, 251, 295, 295, 303, 332, 332, 352, 488, 488, 597, 597, 669, 692], "ζ = 3/8*": [25, 42, 43, 92, 92, 134, 177, 195, 195, 204, 204, 238, 291, 291, 303, 324, 324, 353, 498, 498, 590, 590, 668, 694], "ζ = 1/2": [37, 52, 53, 100, 100, 150, 175, 199, 199, 203, 203, 230, 290, 290, 304, 320, 320, 353, 503, 503, 587, 587, 668, 694]}}, "density_of_states": {"bin_width_cm-1": 40, "percent_of_modes": [3, 10, 7, 2, 15, 9, 0, 13, 10, 2, 0, 1, 5, 2, 4, 4, 7, 1], "percent_imaginary": 3.0}, "mean_frequency_cm-1": null, "zero_point_energy_meV_per_atom": null, "vibrational_entropy_J_per_K_mol_atoms": null, "isochoric_heat_capacity_J_per_K_mol_atoms": null}, "ground_state": {"method": "r²SCAN+U", "program": "our DFT code", "energy_above_hull_meV_per_atom": 17, "magnetic_order": "antiferromagnetic"}, "notes_on_the_results": {"notes": ["There are imaginary modes at 3 of the 4 wavevectors that were calculated. The lowest calculated mode is 56i cm⁻¹ at Γ. It has 100% of its kinetic energy on F. F moves furthest. So the crystal would distort at 0 K, unless zero-point motion prevents it. Heat can make such a structure stable, which harmonic phonons can't show.", "The sums over the modes don't count as values, since they need every mode to be real. With every imaginary mode, which is 3.0% of all, taken as a real one of the same size, the sums over the zone give a mean frequency of 295 cm⁻¹, a zero-point energy of 54.8 meV per atom, and at 298 K an entropy of 26.1 and a heat capacity of 20.4 J/(K·mol of atoms). The lowest gap in the spectrum runs from 150 to 175 cm⁻¹.", "The forces are those of its calculated antiferromagnetic order at 0 K.", "The remaining notes are on the crystal's structure and ground state.", "The crystal lies 17 meV per atom above another structure of this formula, one built by analogy with a form of MnSnF₆, in space group R-3."]}, "run_times": {"this_property": ["Our DFT code, r²SCAN+U single point, 13 runs (16 atoms, 32 k-points, spin-polarised): 24 to 45 s each on 4 vCPUs (AMD EPYC), summing to 7.3 min.", "Our DFT code, r²SCAN+U single point, 12 runs (32 atoms, 16 k-points, spin-polarised): 15 to 21 s each on 16 vCPUs (AMD EPYC), summing to 3.6 min.", "Our DFT code, PBEsol+U single point, 2 runs (16 atoms, spin-polarised): 11 s (36 k-points) and 14 s (150 k-points) on 4 vCPUs (AMD EPYC).", "Our DFT code, PBEsol+U relaxation (16 atoms, 36 k-points, spin-polarised, 5 steps): 13 s on 4 vCPUs (AMD EPYC).", "Our DFT code, PBEsol+U single point with band energies (16 atoms, 150 k-points, bands at 49 k-points, spin-polarised): 12 s on 16 vCPUs (AMD EPYC).", "Our DFT code, PBEsol+U single point with band energies (16 atoms, 150 k-points, bands at 15 k-points, spin-polarised): 17 s on 4 vCPUs (AMD EPYC).", "Our DFT code, PBEsol+U DFPT permittivity and Born charges with their ground state (16 atoms, 36 k-points, further k-points of its own for the field's response, spin-polarised): 17 s on 16 vCPUs (AMD EPYC).", "phonopy, phonon spectrum and thermal properties from given force constants (8 atoms): 3 s on 4 vCPUs (Intel Xeon).", "phonopy, phonon density of states from given force constants (8 atoms): 3 s on 4 vCPUs (Intel Xeon).", "phonopy, phonon dispersion from given force constants (8 atoms): 1 s on 4 vCPUs (Intel Xeon).", "Together these used 99 vCPU-minutes."]}}